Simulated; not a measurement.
{"formula": "Pd12Sn3Si", "space_group": "P4/mmm", "property": "Mössbauer parameters", "of": {"nucleus": "119Sn"}, "method": {"name": "r²SCAN", "program": "dft", "known_error": "In our tests its isomer shifts missed 27 measured ones by 0.12 mm/s on average, and its splittings were typically a quarter off, and too large for tin(II)."}, "notes": ["The parameters are for atoms at rest. Velocities are for the γ ray of 23.87 keV. The splitting has the sign of eQVzz, for the excited level's tabulated quadrupole moment Q of −132 mb (Stone, IAEA, INDC(NDS)-0833, 2021). A site's number counts its element's sites in the structure's order.", "The isomer shift is against CaSnO₃ or SnO₂, from the density at the nucleus by a straight line that is fitted to the measured shifts of 27 sites. How well it ranks similar crystals hasn't been tested.", "Spin–orbit coupling is left out, which can move the gradients at and beside Sn. In our tests it moved some heavy elements' by next to nothing, and Bi's in Bi₂Se₃ by over half."], "structure": {"cell": {"a": 3.97, "c": 15.795}, "sites": [["Pd", "1a", 0, 0, 0], ["Pd", "1b", 0, 0, 0.5], ["Pd", "2g", 0, 0, 0.256], ["Pd", "4i", 0, 0.5, 0.1278], ["Pd", "4i", 0, 0.5, 0.385], ["Sn", "1c", 0.5, 0.5, 0], ["Sn", "2h", 0.5, 0.5, 0.2554], ["Si", "1d", 0.5, 0.5, 0.5]], "relaxed_in": "r²SCAN", "starting_structure": "a calculated one from the Alexandria database"}, "values": {"sites": {"Sn1": {"isomer_shift_mm_per_s": 1.71, "quadrupole_splitting_mm_per_s": -0.02, "Vzz_1e21_V_per_m2": 0.23, "asymmetry": 0, "Vzz_axis": "along c"}, "Sn2": {"isomer_shift_mm_per_s": 1.73, "quadrupole_splitting_mm_per_s": -0.1, "Vzz_1e21_V_per_m2": 1.16, "asymmetry": 0, "Vzz_axis": "along c"}}, "mean_isomer_shift_mm_per_s": 1.72}, "ground_state": {"method": "r²SCAN", "program": "dft", "energy_above_hull_meV_per_atom": 60, "magnetic_order": "none"}, "notes_on_the_results": {"notes": ["By Löwdin's projections, Sn1's valence shell holds 1.43 s and 2.47 p electrons, of which the p orbital along the axis of Vzz holds 0.83 electrons, and the two across it 0.82 each on average; Sn2's valence shell holds 1.43 s and 2.48 p electrons, of which the p orbital along the axis of Vzz holds 0.82 electrons, and the two across it 0.83 each on average. These counts move charge from anions to cations, so they compare only between sites with like neighbours, and to about 0.03 electron. In our tests an imbalance of under 0.2 electron followed the gradient poorly. In a few test crystals an s electron was worth about +3.6 mm/s of shift, and a p electron −0.4."]}, "run_times": {"this_property": ["r²SCAN single point with electric field gradients (16 atoms, 768 k-points): 31 s on 16 vCPUs (Intel Xeon).", "r²SCAN single point with electric field gradients (16 atoms, 392 k-points): 67 s on 4 vCPUs (Intel Xeon).", "r²SCAN single point (16 atoms, 864 k-points): 38 s on 16 vCPUs (Intel Xeon).", "Together these used 23 vCPU-minutes."]}}